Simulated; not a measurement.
{"formula": "BaCa2(AsO4)2", "space_group": "R-3", "property": "electric field gradients and quadrupole couplings", "method": {"name": "r²SCAN", "program": "dft", "known_error": "In our tests on 74 crystals, 83 quadrupole couplings of various elements lay typically 10% from the measured ones, and within 25% four times in five, though small ones can be far off."}, "notes": ["The gradients are for atoms at rest. Vzz is the tensor's principal value of largest size. A coupling is the size of eQVzz/h, for the isotope's tabulated quadrupole moment Q (Stone, IAEA, INDC(NDS)-0833, 2021). A site's number counts its element's sites in the structure's order.", "The remaining notes are on the crystal's structure and ground state.", "The gap in r²SCAN is typically 20 to 30% too narrow, by our tests."], "structure": {"cell": {"a": 5.529, "c": 19.916}, "sites": [["Ba", "3a", 0, 0, 0], ["Ca", "6c", 0, 0, 0.2009], ["As", "6c", 0, 0, 0.4111], ["O", "6c", 0, 0, 0.3266], ["O", "18f", 0.0118, 0.4243, 0.227]], "relaxed_in": "r²SCAN", "starting_structure": "a calculated one, made by putting other elements into a structure from the Materials Project or the Crystallography Open Database and relaxing it with the learned potential PET-OMat"}, "values": {"sites": {"Ba": {"Vzz_1e21_V_per_m2": -17.4, "asymmetry": 0.0, "isotope": "137Ba", "quadrupole_coupling_size_MHz": 99.2, "highest_NQR_line_MHz": 49.6}, "Ca": {"Vzz_1e21_V_per_m2": 0.46, "asymmetry": 0.0, "isotope": "43Ca", "quadrupole_coupling_size_MHz": 0.45, "highest_NQR_line_MHz": 0.096}, "As": {"Vzz_1e21_V_per_m2": -2.97, "asymmetry": 0.0, "Vzz_axis": "along c (towards a neighbouring O)", "isotope": "75As", "quadrupole_coupling_size_MHz": 22.3, "highest_NQR_line_MHz": 11.2}, "O1": {"Vzz_1e21_V_per_m2": 13.2, "asymmetry": 0.0, "isotope": "17O", "quadrupole_coupling_size_MHz": 8.19, "highest_NQR_line_MHz": 2.46}, "O2": {"Vzz_1e21_V_per_m2": 12.8, "asymmetry": 0.23, "isotope": "17O", "quadrupole_coupling_size_MHz": 7.95, "highest_NQR_line_MHz": 2.36}}}, "ground_state": {"method": "r²SCAN", "program": "dft", "energy_above_hull_meV_per_atom": 19, "magnetic_order": "none"}, "notes_on_the_results": {"notes": ["By Löwdin's projections, As's p orbital along the axis of Vzz holds 0.67 electrons, and the two across it 0.68 each on average. These counts move charge from anions to cations, so they compare only between sites with like neighbours, and to about 0.03 electron. In our tests an imbalance of under 0.2 electron followed the gradient poorly."]}, "run_times": {"this_property": ["r²SCAN single point with electric field gradients (13 atoms, 245 k-points): 12 s on 4 vCPUs (AMD EPYC).", "r²SCAN single point (13 atoms, 245 k-points): 17 s on 4 vCPUs (AMD EPYC).", "Together these used 1.9 vCPU-minutes."]}}